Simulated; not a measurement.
{"film": "amorphous In–Ga–Zn oxide (In:Ga:Zn = 1:3:2)", "defect": "two H in an oxygen vacancy", "method": "Plane-wave PAW DFT in VASP 6.6.1, with the potentials In_d, Ga_d_GW, Zn, O and H, at 450 eV, in a periodic amorphous cell of about 72 metal atoms, made self-consistent at the one k-point (¼, ¼, ¼). Each run begins with a rough one in PBEsol, which in a charged cell gives a BRMIX warning, as it starts from neutral atoms. Every run is a single point at a structure that r²SCAN relaxed in our DFT code, in a cell that a learned potential had quenched. A defect's structure is a minimum from a search about one site. It needn't be the lowest there, nor its charge the stable one. The cell has one defect for about 100 O, and a uniform background cancels any charge. Its O are matched to the perfect film's by the least movement, which also names any vacant site, and a distance from the defect is from the nearest of that site and its H. r²SCAN and LAK are meta-GGAs, and HSE06 is a screened hybrid. A shift is a core electron's binding energy, as XPS sees it, less its element's mean in the perfect cell. An initial-state shift has no hole, and is that of the depth of r²SCAN's 1s level, for the metals too. A shift with the hole comes from the cost in total energy of taking an electron from one atom's O 1s, In 3d, Ga 2p or Zn 2p shell and out of the cell, while the valence electrons relax, without spin, and the atoms and the other core electrons are held. That cost less the 1s level's depth is set against its mean over eight O, or two atoms of that metal, drawn at random from the perfect cell, and the difference is added to the initial-state shift. A defect's cell is aligned with the perfect one on the levels of the half of the atoms that lie furthest from the defect. The atoms described are any hydroxyl's O, the nearest metal to any H on metal and, where electrons are trapped, the nearby metal or pair of metals whose spheres gain most s electrons in r²SCAN. Beside an H, those must also match the metals that hold the electrons in our DFT code. If that leaves no O or no metal, the most changed one is added, which is that within 4 Å whose 1s level the defect moves most, up or down. In, Ga and Zn count as bonded to O within 2.65, 2.35 and 2.5 Å, and to H within 2.45, 2.2 and 2.25, and H to O within 1.3.", "film's_making": "The film is modelled by 8 cubic, periodic and stoichiometric cells of 168 atoms, with no surface and no hydrogen of their own. A learned potential cooled each from a melt, at 10 K/ps from 1,900 to 700 K, at no pressure. r²SCAN relaxed the cells to zero pressure, though a cube keeps a shear stress of about 1 GPa, and aged them: it put a vacancy (neutral, and +2) or a proton at each O, or a hydride beside each metal atom, relaxed, undid that and relaxed again, and kept any form that was over 0.04 eV lower with no O–O or metal–metal bond. A wider search can still find lower ones. A sputtered or ALD film isn't made so, and its structure may differ.", "known_errors": "An initial-state shift can have the wrong sign beside a defect: in our first 450 or so defects, r²SCAN's hole added 0.4 to 1.0 eV at a hydroxyl, and took 0.3 to 1.0 eV from a metal with trapped electrons, 0.2 ± 0.1 from a hydride's metal and 0.1 ± 0.2 from an O beside a vacancy. Beside a charged defect that was alone, with no free carriers, the shifts would be roughly 0.2 eV higher for each positive charge and lower for each negative one, which can be 100% of them, and that isn't added. The few drawn atoms leave the zero of the shifts with a hole unsure by about 0.04 eV, or 8% of a shift of 0.5 eV. In five defects' cells, a cutoff of 600 eV or four k-points moved r²SCAN's shifts by at most 0.01 eV, or 2% of their mean size. Between gases, such shifts were within about 5% of those of PySCF with all electrons, though each metal had only two or three gases. No larger cell was tried, and no second code has repeated a film.", "lab_check": "Against hydroxyls' measured O 1s shifts in eight crystalline hydroxides and oxyhydroxides, r²SCAN's were 14% (0.16 eV) off on average, mostly too small, which passes our bar of 25%. LAK's and HSE06's were 12% off. In amorphous InGaZnO₄, ZnGa₂O₄ and ZnAl₂O₄, seven separations of O 1s from a metal's line, less the same in that metal's own oxide, were 92% (0.23 eV) off in r²SCAN, which misses that bar, though the sources themselves scatter by 0.1 to 0.3 eV. The shifts of metal–metal bonds in GaSe and InSe had the right sign and were 33% too small, but are too few for a test. No shift at a vacancy or a hydride was checked.", "series": "XPS shifts: pairs of H in oxygen vacancies in amorphous In–Ga–Zn oxide (In:Ga:Zn = 1:3:2)", "cell": {"name": "cell 6, site 122", "atoms_with_no_defect": "In12 Ga36 Zn24 O96", "side_Å": 12.77, "film's_density_g/cm³": 5.48}, "charge": "+2", "hydrogen_is": "one H on metal and a hydroxyl", "metals_about_the_vacant_site_in_the_perfect_film": "Ga2Zn2", "atoms_within_4_Å_of_the_defect_or_described_below,_by_their_numbers_in_this_cell,_xyz_in_Å": "the vacant site: -0.20 -0.65 0.24; H 167: 0.00 0.00 0.00; H 168: 0.76 1.63 1.98; O 112: 1.72 1.61 1.71; Zn 50: -1.15 -0.64 1.45; Ga 34: 1.50 0.30 0.27; O 81: -0.82 1.07 2.21; Zn 60: -1.36 -0.01 -1.56; O 135: 0.07 -2.29 1.63; O 160: -2.34 -1.05 0.02; O 84: -0.44 -1.83 -1.69; Ga 21: -0.26 -2.88 -0.21; Zn 71: 2.79 1.36 3.39; Zn 54: -0.48 1.14 4.12; O 87: 1.19 2.23 4.48; O 105: -0.67 3.40 0.55; O 108: 1.90 1.65 -0.94; Zn 48: 2.09 3.23 0.27; Ga 13: -1.85 2.13 1.11; O 115: 2.54 -1.18 0.59; O 94: -2.19 1.73 -0.74; O 142: -0.05 0.60 -3.02; O 83: -2.24 -1.68 2.77; O 88: 0.11 -0.77 4.32; Ga 42: 1.08 1.97 -2.58; Ga 32: -0.16 4.90 1.43; Ga 30: 1.04 4.15 4.32; O 141: -0.33 4.68 3.27; O 137: 1.35 -3.85 -0.32; Zn 69: -2.87 -2.87 1.29; O 120: -1.62 -4.00 0.21; O 111: 1.57 4.98 0.76; In 5: 2.03 -3.28 1.67; Ga 24: 0.45 -2.03 -3.24; Ga 44: -0.67 -2.34 3.63; O 117: 4.30 0.25 2.31; Zn 66: -3.57 -1.54 -1.39; O 121: -1.80 2.53 4.81; O 152: 2.67 4.68 3.69", "atoms": [{"line": "O 1s of atom 112", "is": "a hydroxyl's O", "neighbours_(and_how_many_O_each_metal_has)": "Ga at 1.96 Å (3 O), Zn at 2.01 Å (5 O), Zn at 2.20 Å (4 O); H at 1.000 Å", "from_the_defect_Å": 1.0, "in_the_perfect_film": "Ga at 1.87 Å (4 O), Zn at 1.95 Å (5 O), Zn at 2.12 Å (4 O), Zn at 2.15 Å (4 O)", "moved_from_there_Å": 0.28, "initial-state_shift_in_r²SCAN_eV": 1.2, "of_which_the_change_from_the_perfect_film_eV": 0.9, "shift_with_the_hole_eV": {"r²SCAN": 1.64, "LAK": 1.76, "HSE06": 1.66}}, {"line": "Ga 2p of atom 34", "is": "the nearest metal to an H on metal", "neighbours": "O at 1.83, 1.86 and 1.96 Å; H at 1.56 Å; nearest metal Ga at 2.90 Å", "from_the_defect_Å": 1.56, "in_the_perfect_film": "O at 1.84, 1.85, 1.87 and 1.87 Å; nearest metal Zn at 2.91 Å", "moved_from_there_Å": 0.34, "initial-state_shift_in_r²SCAN_eV": 0.68, "of_which_the_change_from_the_perfect_film_eV": 0.46, "shift_with_the_hole_eV": {"r²SCAN": 0.49, "LAK": 0.53, "HSE06": 0.54}}], "other_atoms_within_4_Å": {"columns": "the atom (and its neighbours), its distance from the defect in Å, its initial-state shift in r²SCAN, and the change in that from the perfect film, in eV", "rows": ["Zn 50 (4 O and 1 H, was 4 O) 1.53 0.00 0.00", "O 81 (GaZn2) 1.68 0.10 -0.19", "Zn 60 (5 O and 1 H, was 5 O) 2.07 -0.10 -0.40", "O 135 (InGa2Zn) 2.17 0.03 0.43", "O 160 (Zn4, was GaZn3) 2.18 -0.88 -0.44", "O 84 (Ga2Zn, was Ga2Zn2) 2.27 0.01 -0.22", "Ga 21 (4 O, was 5 O) 2.28 0.07 0.06", "Zn 71 (5 O) 2.50 0.04 0.01", "Zn 54 (4 O) 2.52 0.41 0.23", "O 87 (Ga2Zn2) 2.61 0.63 0.17", "O 105 (Ga2Zn) 2.68 -0.09 -0.21", "O 108 (InGa2Zn, was Ga2Zn) 2.68 0.34 0.17", "Zn 48 (4 O) 2.69 0.30 0.04", "Ga 13 (4 O) 2.80 0.09 -0.13", "O 115 (InGa2) 2.81 0.31 0.19", "O 94 (InGaZn2) 2.89 0.31 -0.27", "O 142 (Ga2Zn) 3.08 0.18 -0.06", "O 83 (Ga2Zn2) 3.40 0.30 -0.11", "O 88 (InGaZn) 3.41 0.12 0.19", "Ga 42 (4 O) 3.42 0.15 0.04", "Ga 32 (4 O) 3.44 -0.34 -0.27", "Ga 30 (4 O) 3.46 0.38 -0.03", "O 141 (Ga2Zn) 3.49 0.76 -0.09", "O 137 (InGa2Zn, was InGaZn) 3.60 0.24 0.36", "Zn 69 (5 O) 3.62 -0.24 -0.21", "O 120 (InGaZn2) 3.64 -0.09 0.25", "O 111 (Ga2Zn) 3.66 0.02 0.04", "In 5 (6 O) 3.74 -0.03 0.32", "Ga 24 (4 O) 3.80 -0.24 -0.15", "Ga 44 (5 O) 3.81 0.42 0.41", "O 117 (InGaZn2) 3.81 0.15 0.14", "Zn 66 (4 O) 3.84 -0.32 -0.13", "O 121 (Ga2Zn2, was Ga2Zn) 3.92 0.45 0.70", "O 152 (InGa2) 3.99 0.51 0.00"]}, "initial-state_shifts_in_r²SCAN_of_the_cell's_94_O_other_than_a_hydroxyl's": {"mean_change_from_the_perfect_film_of_the_19_within_4_Å_eV": 0.06, "greatest_eV": {"here": 0.76, "at_the_same_sites_in_the_perfect_film": 0.85}, "number_over_+0.8_eV": {"here": 0, "at_the_same_sites_in_the_perfect_film": 1}}, "rough_addition_to_the_shifts_beside_the_defect_if_it_were_alone,_with_no_background_or_free_carriers,_as_a_point_charge_in_the_film's_calculated_static_permittivity_eV": 0.47, "mean_seconds_for_one_hole_on_16_vCPUs,_with_the_last_two_starting_from_r²SCAN's_orbitals": {"the start in PBEsol": 249, "r²SCAN": 434, "LAK": 401, "HSE06": 2742}, "run_times": ["r²SCAN ground state, with core levels and field gradients, in VASP, 2 runs (168 to 169 atoms): 758 to 1,169 s each on 16 vCPUs (AMD EPYC, Intel Xeon).", "single points with a core hole in r²SCAN, then LAK, then HSE06, in VASP, 2 runs (169 atoms): 3,693 to 3,963 s each on 16 vCPUs (AMD EPYC).", "LAK ground state, with core levels and field gradients, in VASP (169 atoms): 866 s on 16 vCPUs (AMD EPYC).", "HSE06 ground state, with core levels and field gradients, in VASP (169 atoms): 2,903 s on 16 vCPUs (Intel Xeon)."]}